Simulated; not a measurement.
{"formula": "Ba2Au3In4Ge", "space_group": "P-4m2", "property": "optical response and colour of a metal", "method": {"name": "r²SCAN", "program": "dft", "known_error": "In our tests on 21 metals, its reflectance near 633 nm missed the measured one by 4 percentage points in the median, but by 19 to 28 in copper, TiN and AuAl₂, and in an earlier test by 38 in VN."}, "notes": ["The spectrum is that of independent particles, without local fields or spin–orbit coupling. The free electrons' damping isn't calculated, but taken as 0.1 eV. The transitions between bands are smeared by 0.1 eV, and their lifetimes, which would smooth peaks and dips, are left out.", "A reflectance is a flat surface's at normal incidence, and the colour is that of its mirror reflection in daylight. They and ε are means over polarisations. The film is free-standing and has that mean ε, and the sunlight is AM1.5G. The sphere is far smaller than the wavelength, and a value for a range is a mean over photon energy.", "r²SCAN puts the filled d bands of Au too high, so any transitions from them begin too low, in a true metal by some tenths of an eV.", "The lowest plasmon is taken as the first energy at which ε₁ rises through zero with an ε₂ under 2, or under 5 if that zero is sharp. The strongest peak of energy loss can lie far higher. Over 8 eV ε₁ often grazes zero, so the plasmon can be many eV wide, and another zero could have counted. Its energy hasn't been tested against measurement."], "values": {"unscreened_plasma_energy_of_free_electrons_eV": 3.68, "least_unscreened_plasma_energy_over_polarisations_eV": 2.08, "polarisation_of_plasmon_and_onset": "across c", "lowest_plasmon_eV": 10.43, "interband_onset_eV": null, "reflectance_percent": {"450 nm": 52, "550 nm": 57, "633 nm": 62, "650 nm": 62}, "permittivity_at_633_nm": {"ε1": -7.9, "ε2": 17}, "interband_ε2": {"0.5 eV": 96, "0.75 eV": 63, "1 eV": 38, "1.25 eV": 26, "1.5 eV": 22, "2 eV": 16, "3 eV": 11, "5 eV": 5.9}, "plasmonic_quality_−ε1/ε2_at_633_nm": 0.47, "colour_CIELAB": {"L*": 81, "a*": 2, "b*": 5, "C*": 5}, "sunlight_absorbed_by_an_opaque_piece_percent": 37, "daylight_through_a_10_nm_film_percent": 30, "width_of_hyperbolic_range_eV": 0.0, "absorption_of_a_small_sphere_in_water_um2_per_um3": {"400 to 700 nm": 20, "700 to 1350 nm": 5.3}, "mean_interband_ε2_from_800_to_2500_nm": 45}, "structure": {"cell": {"a": 4.848, "c": 11.23}, "sites": [["Ba", "2g", 0, 0.5, 0.2435], ["Au", "1a", 0, 0, 0], ["Au", "2g", 0, 0.5, 0.6283], ["In", "1c", 0.5, 0.5, 0.5], ["In", "1d", 0, 0, 0.5], ["In", "2g", 0, 0.5, 0.8726], ["Ge", "1b", 0.5, 0.5, 0]], "relaxed_in": "r²SCAN", "starting_structure": "a calculated one from the Alexandria database"}, "ground_state": {"method": "r²SCAN", "program": "dft", "energy_above_hull_meV_per_atom": 29, "magnetic_order": "none"}, "notes_on_the_results": {"notes": ["The free electrons' plasma energy is 3.68 eV (4.3 across c and 2.1 along c). The plasmon is given for light polarised across c, where the crystal conducts best. With the transitions between bands, the lowest plasmon lies at 10.43 eV, where that polarisation's ε₁ rises through zero and ε₂, with the free electrons' part, is 0.96.", "For light polarised across c, the ε₂ of the transitions between bands is already over 1 at 0.3 eV, the lowest energy that is looked at, so no onset is given. A clear window, in which it stays under 1 just above the plasmon, is looked for only where the plasmon lies under 5 eV.", "At 633 nm, by axis, ε is −11 + 17i across c and −1.9 + 16i along c. Depending on the polarisation, it reflects 66% across c and 53% along c, a contrast of 13 points.", "The absorption of a small sphere of it in water has no strong, clear peak between 0.5 and 5 eV, but rises to 85 μm² per μm³ by 5 eV. The sphere's plasmon needs ε₁ near −3.5 and a small ε₂.", "From 0.3 eV, the lowest energy that is looked at, to 0.72 eV, ε₁ is negative for one polarisation and positive for another, and that is the widest of several such stretches. But to count as hyperbolic it has to be larger in size than ε₂ in both, and no such range is 0.05 eV wide. Within that stretch it comes nearest at 0.34 eV, where ε is −79 + 146i across c and 40 + 75i along c."]}, "run_times": {"this_property": ["r²SCAN single point with independent-particle optics (10 atoms, 256 k-points, 128-point k-mesh for the optics, 157 bands, k·p interpolation between the k-points): 1.9 min on 4 vCPUs (AMD EPYC)."]}}